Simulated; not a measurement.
{"step": "SiH2Cl2* → SiH2Cl* + Cl*", "covered_by": "Br*, 12 in the cell, or 7.9 a nm²", "face": "TaSi₂(10-12)", "about": "Part of a network of reactions for the thermal atomic layer deposition of TaSi2 on itself. The slab was cut from the crystal at rev-vdW-DF2's lattice (a = 4.800, c = 6.586 Å), and is 7.6 Å thick, with its lowest 52% of atoms held and Si outermost. In rev-vdW-DF2 it had the lowest surface energy of 24 endings of 6 low-index faces that aren't polar, each in its smallest cell, at chemical potentials midway between those of the film's equilibria with its two neighbouring solids. In rev-vdW-DF2's tests of this slab with Cl, CO and an adatom, a finer k-mesh than the energies' moved an energy of adsorption by up to 0.009 eV (0.6%), a wider cell (where the site was the same) by 0.01 eV (0.7%), and more held layers by 0.06 eV (3.8%), where the percentages are of those energies' mean size.", "method": "Plane-wave PAW DFT in our DFT code. rev-vdW-DF2 made the structures and vibrations, from starts that learned potentials proposed, and r²SCAN+rVV10, optB88-vdW and RPBE are single points on those structures. optB88-vdW is close kin to rev-vdW-DF2, so their agreement shows little. RPBE has no dispersion, so it binds large fragments too weakly, to the slab and to each other. A star marks what is adsorbed. Energies are electronic, with no zero-point energy unless they say so. PET-MAD ran with D3 dispersion. The slab is Ta27Si60, with its lowest 45 atoms held, in a cell of 1.53 nm² by 25 Å, with a dipole correction. Its k-mesh is 2×2 shifted for structures and 3×3 shifted for energies, which are extrapolated from a Gaussian smearing of 0.2 eV. Each energy had a search for lower electronic states. rev-vdW-DF2's also tested for a magnet, and the other methods have spin only where it found one. In a bond or a structure the slab's atoms are marked (s) and the layer's (l), and z is from the slab's highest atom under the layer alone. Atoms count as bonded within 1.22 times the sum of their covalent radii plus 0.1 Å, and hollows of different stacking aren't told apart. Wavenumbers are with the slab held still, so by the reduced mass the stretch of a bond to one of its atoms is too low, by up to about half where that atom is much the lighter. The layer is held still too, so the stretch of a heavy atom's bond to one of its light atoms can be several times too low. The layer's copies are spectators, and whatever the equation names is added to them. Every structure has that same count, which stay whole on the slab but are arranged anew, and its energy is taken against the layer alone, as its own search arranged it, which needn't be the lowest way. What is added can squeeze the spectators into the rest of a small cell, which can cost more than on a wide face at this coverage. Only a metal atom that is added, bare or in a complex, may bond to spectators, and not if one of its ligands is their like. Any other bond to one counts as another species, and so as another step. Whether such a layer would form, or last at a process's temperature, isn't tested here. Each reactant and product is at its lowest found, in a cell of its own with the whole layer. But SiH2Cl2* was sought by landing the free molecule, so a lower form may lie behind a barrier. A path may pass through such a form, and the values still count from the given one.", "the_layer_alone_in_rev-vdW-DF2": {"copies_by_their_bonds": {"Br to 1 Si and 1 Ta": 6, "Br to 1 Si": 5, "Br to 1 Ta": 1}, "it_rebuilds_the_face": "It moves atoms of the slab by up to about 1.4 Å."}, "search": "The learned potential PET-MAD began 18 scans and 40 guesses with the bonds half made, tried tops in 112 further arrangements of the spectators, and refined the lowest. DFT tried 2 of its lowest paths, and a lower one may exist. Moves between sites, of the spectators too, are taken to be faster than the step.", "known_errors": ["Against 15 barriers of small molecules on Ru, Rh, Ir and NiAl, derived from measurements (three are those of functionals that match molecular beams, one of them RPBE), the mean absolute error was 0.41 eV (46% of the mean size) in rev-vdW-DF2, 0.50 (55%) in r²SCAN+rVV10, 0.35 (39%) in optB88-vdW and 0.16 (18%) in RPBE. On average rev-vdW-DF2 put the 7 from the gas 0.56 eV (77%) too low, the 5 splittings on the surface 0.29 eV (31%) too low and the 3 recombinations 0.28 eV (22%) too high. In rev-vdW-DF2, 29 differences between them of over 0.2 eV (0.87 on average) were 58% off, and 86% had the right sign. So rev-vdW-DF2 missed our pass mark (0.2 eV and 25%, with differences under 50% off and 85% right in sign). RPBE met it. Trends between faces are barely tested. No measured case had a halogen, a precursor or a large ligand, or was on Mo or a silicide.", "That check is of clean faces. Among spectators only two values were checked, water's binding among O on Ru and CO's barrier to burning among O on Rh (with 0.44 of a layer, against the measured 0.5), and the mean absolute error was 0.18 eV (20% of the mean size) in rev-vdW-DF2, 0.33 (37%) in r²SCAN+rVV10, 0.18 (21%) in optB88-vdW and 0.27 (30%) in RPBE. These are too few for a pass.", "A lower arrangement may exist. A fragment that is no step's reactant has seldom had such a start.", "Of 161 random states and tops on covered faces, a search twice as long from another seed found one lower by over 0.1 eV for 29 (18%), by 1.12 eV at most, and only a higher one for 25. It found one for 1 of the 2 that had none.", "In 14 random cases with no spin in the narrower cells, VASP's r²SCAN+rVV10 gave the saddles' heights over their two ends within 0.008 eV of this program's on average (1.0% of their mean size), and 0.04 eV at worst."], "outcome": "On the lowest proposed path DFT couldn't converge this step's saddle, so the barrier is only an estimate, which may be too high or too low. The top is no stationary point: DFT relaxed it with its reacting coordinates held where PET-MAD's path was highest, and with springs on any other bond within the adsorbate that was about to part. ", "top_above_the_reactants_eV": {"clean": {"rev-vdW-DF2": 0.25, "r²SCAN+rVV10": 0.23, "optB88-vdW": 0.29, "RPBE": 0.25}}, "top_above_the_free_molecule_eV": {"clean": {"rev-vdW-DF2": -0.63, "r²SCAN+rVV10": -0.68, "optB88-vdW": -0.44, "RPBE": 0.28}}, "top_above_the_products_eV": {"clean": {"rev-vdW-DF2": 0.89, "r²SCAN+rVV10": 0.98, "optB88-vdW": 0.86, "RPBE": 0.75}}, "reaction_energy_eV": {"covered": {"rev-vdW-DF2": 0.88, "r²SCAN+rVV10": 0.83, "optB88-vdW": 0.82, "RPBE": 1.99, "range": "1.17 eV, 104% of their mean size (0.06 eV without RPBE)", "signs": "agree"}, "clean": {"rev-vdW-DF2": -0.64, "r²SCAN+rVV10": -0.75, "optB88-vdW": -0.57, "RPBE": -0.5}}, "entrance": "PET-MAD pressed the molecule through the layer onto the slab and lifted it off in several ways, and DFT relaxed only the highest point of the lowest one or two, with the height of its centre held and springs that keep its bonds from stretching far, which can raise it. A point whose layer then moved by over 0.8 Å is passed over, so the easiest way in may be lower. It lay 4.1 Å from the slab, and at 1.12 eV against the free molecule in rev-vdW-DF2. It was still 1.5 Å above the layer there, so that energy probably comes from bending the molecule or rearranging the layer, which weren't told apart. It may be a real cost of getting ready to bind, or may be the search's. The layer moved by up to 0.7 Å in that relaxation, so a point further in may lie higher.", "in_rev-vdW-DF2": {"apart": {"SiH2Cl2*": "it lies clear of the slab", "Cl*": "Cl to 1 Si and 1 Ta", "SiH2Cl*": "Si to 1 Si"}, "at_the_top": {"bonds_to_the_slab_Å": {"Si2–Ta(s)": [2.53, 2.68], "Si2–Si(s)": [2.66, 2.84], "H3–Ta(s)": [1.87], "H4–Ta(s)": [1.89], "Cl5–Si(s)": [2.23]}, "own_bonds_Å": {"Cl1–Si2": 2.05, "Si2–H3": 1.76, "Si2–H4": 1.67, "Si2–Cl5": 2.49}, "bader_charge_e": -0.86, "bader_charges_e": {"Cl1": -0.7, "Si2": 1.52, "H3": -0.46, "H4": -0.54, "Cl5": -0.68}, "work_function_eV": {"the_layer_alone": 5.26, "with_it": 5.21}, "wavenumbers_cm-1": "77i 83 98 136 161 194 222 278 538 556 635 838 1172 1457 1564", "to_the_nearest_spectators_Å": ["H3–Br(l) 2.81", "Cl5–Br(l) 3.06", "H3–Br(l) 3.25"], "structure_Å": "Cl1 0.00 0.00 2.66; Si2 0.90 -0.20 0.82; H3 0.87 1.52 0.45; H4 1.77 -1.62 0.83; Cl5 3.11 0.17 1.92; Ta(s) 0.77 1.08 -1.36; Ta(s) 2.06 -1.74 -1.03; Si(s) -1.55 -0.02 -0.62; Si(s) 3.21 0.50 -0.28; Br(l) 1.04 3.97 1.82; Br(l) 3.85 2.96 0.91; Br(l) -1.77 3.41 0.50"}}, "notes": ["SiH2Cl2* is bound differently on the clean face (Si to 1 Si and 2 Ta; H to 1 Ta (×2)), so the two faces' values are of unlike states.", "In RPBE the reactant lies above the free molecule at this structure, so barriers and rates from that state mean little there."], "doubts": ["Some of these results are doubtful; see the notes after them."], "notes_on_the_results": {"doubts": ["SiH2Cl2*, with the layer, moves an atom of the slab by about 1.36 Å, so it doesn't simply lie on the face as that was cut.", "In rev-vdW-DF2 2 of 5 starts of SiH2Cl2* didn't stay as they were. The lowest of those became SiHCl2* + H*, 1.30 eV above the given state, which may be short-lived.", "On PET-MAD 19 of 112 starts of SiH2Cl2* broke up, so it may split where it reaches the slab, as most of those starts put it in a ready hole in the layer. Its state is only the lowest that stayed whole.", "In rev-vdW-DF2 2 of 4 starts of SiH2Cl2* on the clean face didn't stay as they were. The lowest of those became SiHCl2* + H*, 0.06 eV above the given state, which may be short-lived.", "Cl*, with the layer, moves an atom of the slab by about 1.97 Å, so it doesn't simply lie on the face as that was cut.", "SiH2Cl*, with the layer, moves an atom of the slab by about 1.96 Å, so it doesn't simply lie on the face as that was cut.", "In rev-vdW-DF2 2 of 4 starts of SiH2Cl* didn't stay as they were. The lowest of those moved an atom of the surface by 2.0 Å, 0.30 eV above the given state.", "The top, with the layer, moves an atom of the slab by about 1.46 Å, so it doesn't simply lie on the face as that was cut."]}, "run_times": ["a search for a fragment's layers with the learned potential PET-MAD (109 atoms): 3,110 s on 16 vCPUs (AMD EPYC).", "anneals by molecular dynamics, and relaxations with a learned potential, and not DFT (99 atoms): 97 s on one shared H100.", "relaxations with a learned potential, and not DFT (99 atoms): 2 s on one shared H100.", "rev-vdW-DF2 relaxation of a slab in our DFT code, 5 runs (99 atoms): 123 to 442 s each on 16 vCPUs (AMD EPYC, Intel Xeon).", "rev-vdW-DF2 single point on a slab in our DFT code, with a search for lower electronic states, 3 runs (99 to 104 atoms): 60 to 730 s each on 16 vCPUs (AMD EPYC, Intel Xeon).", "a search for a fragment's poses with the learned potential PET-MAD (92 atoms): 640 s on 16 vCPUs (AMD EPYC).", "a search for a step's saddles with the learned potential PET-MAD, 2 runs (92 to 104 atoms): 1,084 to 1,865 s each on 16 vCPUs (AMD EPYC, Intel Xeon).", "a search for a fragment's poses among spectators with the learned potential PET-MAD (104 atoms): 2,076 s on 16 vCPUs (Intel Xeon).", "rev-vdW-DF2 search for a saddle and its ends in our DFT code, with the learned potential PET-MAD choosing the steps (104 atoms): 2,884 s on 16 vCPUs (Intel Xeon).", "r²SCAN+rVV10 single point on a slab in our DFT code, with a search for lower electronic states, 2 runs (99 to 104 atoms): 203 to 281 s each on 16 vCPUs (AMD EPYC).", "optB88-vdW single point on a slab in our DFT code, with a search for lower electronic states, 2 runs (99 to 104 atoms): 100 to 133 s each on 16 vCPUs (AMD EPYC, Intel Xeon).", "RPBE single point on a slab in our DFT code, with a search for lower electronic states, 2 runs (99 to 104 atoms): 75 to 133 s each on 16 vCPUs (AMD EPYC, Intel Xeon).", "rev-vdW-DF2 force constants of an adsorbate by finite differences in our DFT code (104 atoms): 738 s on 16 vCPUs (AMD EPYC)."]}